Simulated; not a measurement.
{"step": "SiBr3N(CH3)2* → SiBr2N(CH3)2* + Br*", "face": "ScSi(010)", "about": "Part of a network of reactions for the thermal atomic layer deposition of ScSi on itself. The slab was cut from the crystal at rev-vdW-DF2's lattice (a = 3.975, b = 9.870, c = 3.658 Å), and is 7.6 Å thick, with its lowest 50% of atoms held and Sc and Si outermost. In rev-vdW-DF2 it had the lowest surface energy of 26 endings of 9 low-index faces that aren't polar, each in its smallest cell, at chemical potentials midway between those of the film's equilibria with its two neighbouring solids. In rev-vdW-DF2's tests of this slab with Cl, CO and an adatom, a finer k-mesh than the energies' moved an energy of adsorption by up to 0.01 eV (0.6%), a wider cell (where the site was the same) by 0.007 eV (0.3%), and more held layers by 0.02 eV (1.1%), where the percentages are of those energies' mean size. Its low work function can bring the program's warning of density in the vacuum, but 7.5 Å more vacuum moved the energies of HN(CH₃)₂, CH₃ and Br by at most 0.001 eV (0.1% of their binding).", "method": "Plane-wave PAW DFT in our DFT code. rev-vdW-DF2 made the structures and vibrations, from starts that learned potentials proposed, and r²SCAN+rVV10, optB88-vdW and RPBE are single points on those structures. optB88-vdW is close kin to rev-vdW-DF2, so their agreement shows little, and RPBE has no dispersion, so it binds large fragments too weakly. A star marks what is adsorbed. Each fragment is alone in its cell on a clean face, where a film that grows is crowded and rough. Energies are electronic, with no zero-point energy unless they say so. The slab is Sc32Si32, with its lowest 32 atoms held, in a cell of 1.16 nm² by 27.5 Å, with a dipole correction. Its k-mesh is 2×2 shifted for structures and 3×3 for energies, which are extrapolated from a Gaussian smearing of 0.2 eV. Each energy had a search for lower electronic states. rev-vdW-DF2's also tested for a magnet, and the other methods have spin only where it found one. Wavenumbers are with the slab held still, so by the reduced mass the stretch of a bond to one of its atoms is too low, by up to about half where that atom is much the lighter. Reactants and products are each at their lowest found, and apart, from runs that aren't among those timed here. For a metal complex that any cycle doses, a whole silane, H2, O2, O3 and N2O, that is only among the forms in which it lands from the gas. Free molecules and solids were relaxed in rev-vdW-DF2 too, in cells and meshes of their own, and each method has one cutoff for them and the slab. Atoms count as bonded within 1.22 times the sum of their covalent radii plus 0.1 Å, and hollows of different stacking aren't told apart.", "search": "The learned potential PET-MAD began 18 scans and 40 guesses with the bonds half made, and refined the lowest, which it also tried at 24 other places. Another learned potential climbed from 32 copies of the lowest tops. DFT tried 2 of the lowest paths, and a lower one may exist. Moves between sites and conformers are taken to be faster than the step. One calculator jumped between all these structures, which is the likely cause of any warning on its trajectory's energy.", "known_errors": ["Against 15 barriers of small molecules on Ru, Rh, Ir and NiAl, derived from measurements (three are those of functionals that match molecular beams, one of them RPBE), the mean absolute error was 0.41 eV (46% of the mean size) in rev-vdW-DF2, 0.50 (55%) in r²SCAN+rVV10, 0.35 (39%) in optB88-vdW and 0.16 (18%) in RPBE. On average rev-vdW-DF2 put the 7 from the gas 0.56 eV (77%) too low, the 5 splittings on the surface 0.29 eV (31%) too low and the 3 recombinations 0.28 eV (22%) too high. In rev-vdW-DF2, 29 differences between them of over 0.2 eV (0.87 on average) were 58% off, and 86% had the right sign. So rev-vdW-DF2 missed our pass mark (0.2 eV and 25%, with differences under 50% off and 85% right in sign). RPBE met it. Trends between faces are barely tested. No measured case had a halogen, a precursor or a large ligand, or was on Mo or a silicide.", "A random 162 steps were searched again on PET-MAD alone, about three times as hard and from another seed. In rev-vdW-DF2 its top was over 0.1 eV lower (about 14% of a typical barrier) in 24, and that much higher in 11. Only 10 of the lower ones were converged saddles that lead to the products, and those were at most 0.5 eV lower.", "As a test of the program alone, VASP made r²SCAN+rVV10 single points on the same structures for 1099 steps of smaller fragments without spin. Its barriers differed from our DFT code's by a mean 0.004 eV (0.6% of their mean size), and by at most 0.03."], "outcome": "On the lowest proposed path DFT found no saddle, and its start relaxed straight to the products. The top is no stationary point: DFT relaxed it with its reacting coordinates held where PET-MAD's path was highest, and with springs on any other bond within the adsorbate that was about to part. Its distances from the slab were held too, as a first relaxation slid away from that point or was otherwise unsound.", "top_above_the_free_molecule_eV": {"rev-vdW-DF2": -1.42, "r²SCAN+rVV10": -1.43, "optB88-vdW": -1.64, "RPBE": -0.13, "range": "1.51 eV, 131% of their mean size (0.22 eV without RPBE)", "signs": "agree"}, "rates": {"about": "By transition-state theory, at kT/h over the highest in free energy of the top and the two sides, with no tunnelling, diffusion or count of equivalent paths. Where two fragments meet, a constant is per site, and is to be multiplied by both coverages. The adsorbate's atoms vibrate harmonically on a rigid slab, with imaginary modes and those under 50 cm⁻¹ raised to that, which understates the entropy of what is loosely bound.", "°C": [200, 300, 400], "backward": {"rev-vdW-DF2_zero_point_change_to_the_top_eV": -0.04, "rev-vdW-DF2_prefactor_over_the_top_at_300_°C_per_s": "2.3e+13", "log10_rate_constant_per_s": {"rev-vdW-DF2": [-14.0, -9.2, -5.8], "r²SCAN+rVV10": [-14.4, -9.5, -6.1], "optB88-vdW": [-14.7, -9.8, -6.4], "RPBE": [-12.6, -8.1, -4.9], "range": [2.1, 1.7, 1.5], "range_without_RPBE": [0.7, 0.6, 0.6]}}}, "in_rev-vdW-DF2": {"apart": {"Br*": "Br to 2 Sc", "SiBr2N(CH3)2*": "N to 1 Sc; Br to 1 Sc (×2)"}, "along_the_path": {"top": {"eV_against_the_top_on_the_structures_mesh": 0.0, "parting_Si10–Br12_Å": 2.77, "bonded": "H to 1 Sc; Br to 1 Sc (×2)"}, "after": {"eV_against_the_top_on_the_structures_mesh": -3.89, "parting_Si10–Br12_Å": 5.11, "bonded": "N to 1 Sc; Si to 2 Sc and 1 Si; Br to 1 Sc (×2); Br to 2 Sc"}}, "at_the_top": {"bonds_to_the_slab_Å": {"H2–Sc(s)": [2.29], "Br12–Sc(s)": [2.75], "Br13–Sc(s)": [2.76]}, "own_bonds_Å": {"C1–N5": 1.45, "N5–C6": 1.46, "N5–Si10": 1.78, "Si10–Br11": 2.26, "Si10–Br12": 2.77, "Si10–Br13": 2.42}, "bader_charge_e": -1.06, "bader_charges_e": {"C1": 0.32, "N5": -1.39, "C6": 0.3, "Si10": 1.69, "Br11": -0.64, "Br12": -0.63, "Br13": -0.65}, "work_function_eV": {"clean": 2.93, "with_it": 4.17}, "d_band_centre_of_the_bonded_atoms_when_clean_eV": 1.38, "moment_of_the_cell_μB": 0.59, "largest_move_of_a_slab_atom_Å": 0.21, "wavenumbers_cm-1": "76i 46i 10i 16 23 33 45 53 88 95 107 125 135 157 167 289 308 381 390 433 626 939 1032 1045 1083 1193 1198 1356 1385 1411 1419 1476 1492 2662 2676 2861 2868 2940 2943", "structure_Å": "C1 0.00 0.00 2.79; H2 0.00 0.85 2.05; H3 0.57 0.38 3.65; H4 0.57 -0.86 2.39; N5 -1.34 -0.41 3.14; C6 -1.75 -1.76 2.81; H7 -2.61 -1.77 2.08; H8 -2.12 -2.32 3.69; H9 -0.89 -2.33 2.42; Si10 -2.62 0.78 3.53; Br11 -2.70 0.94 5.78; Br12 -5.15 -0.16 2.92; Br13 -1.72 2.92 2.86; Sc(s) 0.71 0.13 0.00; Sc(s) -4.74 0.10 0.21; Sc(s) -2.19 2.86 0.13"}}, "notes": ["SiBr3N(CH3)2* has no energy, as it relaxed to SiBrN(CH3)2* + 2 Br*.", "Past the top further bonds part, to give SiBrN(CH3)2* + 2 Br*, so the path doesn't end at the equation's products, and any backward rate follows only from detailed balance."], "doubts": ["Some of these results are doubtful; see the notes after them."], "notes_on_the_results": {"doubts": ["On PET-MAD the molecule broke as it landed in 44 of 112 tries, so it probably also has a faster way to split than this one."]}, "run_times": ["a search for a fragment's poses with the learned potential PET-MAD (77 atoms): 943 s on 16 vCPUs (AMD EPYC).", "a search for a step's saddles with the learned potential PET-MAD (77 atoms): 1,617 s on 16 vCPUs (AMD EPYC).", "rev-vdW-DF2 search for a saddle and its ends in our DFT code, with the learned potential PET-MAD choosing the steps, 3 runs (77 atoms): 500 to 2,423 s each on 16 vCPUs (AMD EPYC).", "rev-vdW-DF2 relaxation of a slab in our DFT code (64 atoms): 66 s on 16 vCPUs (Intel Xeon).", "rev-vdW-DF2 single point on a slab in our DFT code, with a search for lower electronic states, 3 runs (64 to 77 atoms): 44 to 1,378 s each on 16 vCPUs (Intel Xeon).", "r²SCAN+rVV10 single point on a slab in our DFT code, with a search for lower electronic states, 2 runs (64 to 77 atoms): 309 to 331 s each on 16 vCPUs (AMD EPYC, Intel Xeon).", "optB88-vdW single point on a slab in our DFT code, with a search for lower electronic states, 2 runs (64 to 77 atoms): 57 to 1,062 s each on 16 vCPUs (Intel Xeon).", "RPBE single point on a slab in our DFT code, with a search for lower electronic states, 2 runs (64 to 77 atoms): 38 to 855 s each on 16 vCPUs (AMD EPYC, Intel Xeon).", "searches for saddles and their ends with a learned potential, and not DFT (77 atoms): 28 s on one shared H100.", "rev-vdW-DF2 relaxation of a held top in our DFT code, with the learned potential PET-MAD choosing the steps, 2 runs (77 atoms): 199 to 246 s each on 16 vCPUs (Intel Xeon).", "rev-vdW-DF2 force constants of an adsorbate by finite differences in our DFT code, 3 runs (77 atoms): 384 to 1,113 s each on 16 vCPUs (Intel Xeon)."]}